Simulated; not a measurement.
{"series": "Core levels after adsorption of CFx on bare Ir(111)", "what_changes": "the number of F", "about": "These values are gathered from the members' own records, and the series may have further members that aren't given here. A pair of members is compared in the methods that have both. The methods disagree on it if two put it in opposite orders, each by more than any stated margin, and it's otherwise too close to tell if one is within that margin. Signs are counted likewise. A percentage is null where the mean size is within the margin. Agreement between methods doesn't show that they're right.", "quantities": [{"quantity": "C 1s binding energy from the Fermi level, in eV", "methods_and_checks": ["Plane-wave PAW DFT in VASP 6.6.1, as the difference of total energies with and without a core hole, corrected on a surface for the hole's periodic images. Each functional takes the same structure, which r²SCAN+rVV10 in our DFT code relaxed, mostly from a learned potential's proposal. Each element's binding energies are tied to one measured line, so the functionals' agreement on their size shows little, and it's their changes between members that test them. The runs have a frozen core, and on our test molecules r²SCAN's 2p shifts of Al, Si, P and S were on average 6 to 7% larger than all-electron PySCF's, by up to 0.6 eV, and some metals' were off by as large a share or more. A small shift whose initial- and final-state parts nearly cancel can be off by a larger one. A member with unlike atoms of an element gives the sort that its note names. Unless the quantity names an element, that atom can be of another element from one member to the next, as the one that binds comes first. Outside metals each face has its own zero, its vacuum level, so a change of binding energy between faces includes that of their potentials, and spectra wouldn't show it as it stands. Members can differ in their site and coverage, and their own records have the known errors."], "members": [{"member": "CF", "note": "1s of C in CF, bonded to F, and to 3 Ir of the surface; its sort is unchecked against measurements", "r²SCAN": 285.66, "RPBE": 285.67, "PBEsol": 285.87}, {"member": "CF2", "note": "1s of C in CF2, bonded to 2 F, and to 2 Ir of the surface; its sort is unchecked against measurements", "r²SCAN": 287.11, "RPBE": 287.1, "PBEsol": 287.29}, {"member": "CF3", "note": "1s of C in CF3, bonded to 3 F, and to Ir of the surface; its sort is unchecked against measurements", "r²SCAN": 289.28, "RPBE": 289.14, "PBEsol": 289.25}], "agreement": {"margin": 0.1, "all methods": {"on_each_member's_sign": {"agree": 3, "disagree": 0}, "on_each_pair's_order": {"agree": 3, "disagree": 0}}, "RPBE against r²SCAN": {"on_each_member's_sign": {"agree": 3, "disagree": 0}, "on_each_pair's_order": {"agree": 3, "disagree": 0}, "mean_difference": -0.0467, "mean_absolute_difference_as_percent_of_the_mean_size": 0.0, "mean_absolute_difference_in_changes_between_members_as_percent_of_their_mean_size": 4.1}, "PBEsol against r²SCAN": {"on_each_member's_sign": {"agree": 3, "disagree": 0}, "on_each_pair's_order": {"agree": 3, "disagree": 0}, "mean_difference": 0.12, "mean_absolute_difference_as_percent_of_the_mean_size": 0.0, "mean_absolute_difference_in_changes_between_members_as_percent_of_their_mean_size": 6.6}}}, {"quantity": "F 1s binding energy from the Fermi level, in eV", "methods_and_checks": ["Plane-wave PAW DFT in VASP 6.6.1, as the difference of total energies with and without a core hole, corrected on a surface for the hole's periodic images. Each functional takes the same structure, which r²SCAN+rVV10 in our DFT code relaxed, mostly from a learned potential's proposal. Each element's binding energies are tied to one measured line, so the functionals' agreement on their size shows little, and it's their changes between members that test them. The runs have a frozen core, and on our test molecules r²SCAN's 2p shifts of Al, Si, P and S were on average 6 to 7% larger than all-electron PySCF's, by up to 0.6 eV, and some metals' were off by as large a share or more. A small shift whose initial- and final-state parts nearly cancel can be off by a larger one. A member with unlike atoms of an element gives the sort that its note names. Unless the quantity names an element, that atom can be of another element from one member to the next, as the one that binds comes first. Outside metals each face has its own zero, its vacuum level, so a change of binding energy between faces includes that of their potentials, and spectra wouldn't show it as it stands. Members can differ in their site and coverage, and their own records have the known errors."], "members": [{"member": "CF", "note": "1s of F in CF, bonded to C; its sort is unchecked against measurements", "r²SCAN": 685.67, "RPBE": 685.72, "PBEsol": 685.76}, {"member": "CF2", "note": "1s of F in CF2, bonded to C; its sort is unchecked against measurements", "r²SCAN": 685.32, "RPBE": 685.35, "PBEsol": 685.4}, {"member": "CF3", "note": "1s of F in CF3, bonded to C; its sort is unchecked against measurements", "r²SCAN": 685.55, "RPBE": 685.55, "PBEsol": 685.57}], "agreement": {"margin": 0.1, "all methods": {"on_each_member's_sign": {"agree": 3, "disagree": 0}, "on_each_pair's_order": {"agree": 3, "disagree": 0}}, "RPBE against r²SCAN": {"on_each_member's_sign": {"agree": 3, "disagree": 0}, "on_each_pair's_order": {"agree": 3, "disagree": 0}, "mean_difference": 0.0267, "mean_absolute_difference_as_percent_of_the_mean_size": 0.0, "mean_absolute_difference_in_changes_between_members_as_percent_of_their_mean_size": 14.3}, "PBEsol against r²SCAN": {"on_each_member's_sign": {"agree": 3, "disagree": 0}, "on_each_pair's_order": {"agree": 3, "disagree": 0}, "mean_difference": 0.0633, "mean_absolute_difference_as_percent_of_the_mean_size": 0.0, "mean_absolute_difference_in_changes_between_members_as_percent_of_their_mean_size": 20.0}}}, {"quantity": "shift from the substrate's own line, of a surface atom that the species has changed, in eV", "methods_and_checks": ["Plane-wave PAW DFT in VASP 6.6.1, as the difference of total energies with and without a core hole, corrected on a surface for the hole's periodic images. Each functional takes the same structure, which r²SCAN+rVV10 in our DFT code relaxed, mostly from a learned potential's proposal. Each element's binding energies are tied to one measured line, so the functionals' agreement on their size shows little, and it's their changes between members that test them. The runs have a frozen core, and on our test molecules r²SCAN's 2p shifts of Al, Si, P and S were on average 6 to 7% larger than all-electron PySCF's, by up to 0.6 eV, and some metals' were off by as large a share or more. A small shift whose initial- and final-state parts nearly cancel can be off by a larger one. A member with unlike atoms of an element gives the sort that its note names. Unless the quantity names an element, that atom can be of another element from one member to the next, as the one that binds comes first. Outside metals each face has its own zero, its vacuum level, so a change of binding energy between faces includes that of their potentials, and spectra wouldn't show it as it stands. Members can differ in their site and coverage, and their own records have the known errors."], "members": [{"member": "CF", "note": "4f7/2 of surface Ir bonded to 9 Ir, and to C of the species; its sort is unchecked against measurements", "r²SCAN": -0.26, "RPBE": -0.26, "PBEsol": -0.26}, {"member": "CF2", "note": "4f7/2 of surface Ir bonded to 9 Ir, and to C of the species; its sort is unchecked against measurements", "r²SCAN": -0.3, "RPBE": -0.3, "PBEsol": -0.3}, {"member": "CF3", "note": "4f7/2 of surface Ir bonded to 9 Ir, and to C of the species; its sort is unchecked against measurements", "r²SCAN": -0.22, "RPBE": -0.23, "PBEsol": -0.24}], "agreement": {"margin": 0.1, "all methods": {"on_each_member's_sign": {"agree": 3, "disagree": 0}, "on_each_pair's_order": {"agree": 0, "disagree": 0, "too_close_to_tell": 3}}, "RPBE against r²SCAN": {"on_each_member's_sign": {"agree": 3, "disagree": 0}, "on_each_pair's_order": {"agree": 0, "disagree": 0, "too_close_to_tell": 3}, "mean_difference": -0.00333, "mean_absolute_difference_as_percent_of_the_mean_size": 1.3, "mean_absolute_difference_in_changes_between_members_as_percent_of_their_mean_size": null}, "PBEsol against r²SCAN": {"on_each_member's_sign": {"agree": 3, "disagree": 0}, "on_each_pair's_order": {"agree": 0, "disagree": 0, "too_close_to_tell": 3}, "mean_difference": -0.00667, "mean_absolute_difference_as_percent_of_the_mean_size": 2.6, "mean_absolute_difference_in_changes_between_members_as_percent_of_their_mean_size": null}}}]}